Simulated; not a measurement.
{"formula": "Ba7Tl3O2", "space_group": "Cmmm", "property": "relaxed structure and formation energy", "method": {"name": "r²SCAN", "program": "our DFT code", "known_error": "On alloys and other crystals with few anions or none in our tests, it missed measured formation enthalpies by 0.05 eV per atom and volumes by 1.5% on average. Its competing phases and elements may have used any of our builds. Put on one zero, their energies agreed within 0.13 meV per atom in nine of ten, but about one magnetic run in fifty ended in another state."}, "notes": ["A learned potential took the relaxation's first steps, and DFT finished it. No distortion of lower symmetry was looked for, except any that an order of spins or orbitals brings, so the crystal may be unstable against one.", "The values with spin–orbit coupling rest on a further run, with no atom moved and the spins started along c. All the others leave it out. In our tests on six compounds, our DFT code and VASP differed by 0.01 eV per atom on average in the coupling's effect on the formation energy.", "The hull is built from a list of measured and predicted phases of these elements, in the same method. Most of those were relaxed by a learned potential and then loosely by DFT, which in a few left the potential's cell as it was.", "Without spin–orbit coupling, which lowers free atoms of Tl, Pb, Bi and Po, the cohesive energy is too high.", "The states at the Fermi level are averaged over about 0.1 eV.", "A label such as Ba1 counts that element's sites, in the structure's order.", "The formation energy is relative to bcc Ba, hcp Tl and O₂ molecules.", "Our list of phases has no other structure of this formula, so none was compared."], "caution": "Some of these results are doubtful; see the notes after them.", "values": {"formation_energy_eV_per_atom": -1.226, "energy_above_hull_meV_per_atom": 11, "cohesive_energy_eV_per_atom": 3.41, "band_gap_eV": 0.0, "states_at_fermi_level_per_eV_per_atom": 0.53, "unenhanced_sommerfeld_coefficient_mJ_per_K2_per_mol_of_atoms": 1.26, "density_g_per_cm3": 6.67, "volume_Å3_per_atom": 33.32, "magnetic_order": "ferromagnetic", "kind_of_order_is_decided_in_this_method": true, "net_moment_μB_per_formula_unit": 0.55, "formation_energy_with_spin_orbit_eV_per_atom": -1.253, "band_gap_with_spin_orbit_eV": 0.0, "dimensions_of_bonding": 3, "is_polar": false, "nearest_neighbours_Å": {"Ba–O": 2.68, "Tl–Tl": 3.63, "Ba–Tl": 3.65}, "neighbours": {"Ba1": "2 O at 2.76 Å (180° apart), 4 Ba at 3.78 Å and 4 Tl at 3.88 Å", "Ba2": "1 O at 2.68 Å, 6 Ba (2 at 3.62, 2 at 3.81 and 2 at 3.92 Å) and 6 Tl (2 at 3.65 and 4 at 3.88 Å)", "Ba3 and Ba4": "2 O at 2.73 to 2.77 Å (174 to 178° apart), 8 Ba at 3.78 to 3.95 Å and 4 Tl at 3.78 to 3.94 Å", "Tl1": "12 Ba (4 at 3.81, 4 at 3.88 and 4 at 3.92 Å) [cuboctahedron]", "Tl2": "2 Tl at 3.63 Å and 10 Ba at 3.65 to 3.94 Å [cuboctahedron]", "O": "6 Ba at 2.68 to 2.77 Å [OBa₆ octahedron]"}, "lowest_mixture_of_other_formulas": [{"formula": "Ba3TlO", "space_group": "Pm-3m", "share_of_atoms": 0.833, "formation_energy_eV_per_atom": -1.377, "structure_is_from": "OQMD"}, {"formula": "BaTl", "space_group": "Cmcm", "share_of_atoms": 0.167, "formation_energy_eV_per_atom": -0.531, "structure_is_by_analogy": true}], "energy_above_that_mixture_meV_per_atom": 11}, "structure": {"cell": {"a": 5.451, "b": 26.511, "c": 5.533}, "sites": [["Ba", "2a", 0, 0, 0], ["Ba", "4i", 0, 0.2052, 0], ["Ba", "4i", 0, 0.401, 0], ["Ba", "4j", 0, 0.1062, 0.5], ["Tl", "2c", 0.5, 0, 0.5], ["Tl", "4j", 0, 0.2953, 0.5], ["O", "4i", 0, 0.1041, 0]], "relaxed_in": "r²SCAN", "before_relaxation": {"source": "a calculated one from the Alexandria database", "space_group": "Cmmm", "cell": {"a": 5.551, "b": 26.97, "c": 5.581}, "sites": [["Ba", "2a", 0, 0, 0], ["Ba", "4i", 0, 0.2042, 0], ["Ba", "4i", 0, 0.4004, 0], ["Ba", "4j", 0, 0.104, 0.5], ["Tl", "2c", 0.5, 0, 0.5], ["Tl", "4j", 0, 0.2961, 0.5], ["O", "4i", 0, 0.1037, 0]]}}, "notes_on_the_results": {"notes": ["The relaxed crystal is itself among the listed phases, one from Alexandria.", "DFT often gives a metal weak moments that the real one lacks, so this one's may not be real.", "Its states at the Fermi level have no value with spin–orbit coupling, since the ground state and the further runs with it and without it don't all have the same net moment, which may or may not be the coupling's doing.", "The moments vanish in a run with spin–orbit coupling, so the magnetic order that is given may exist only without it."]}, "run_times": {"relaxation_and_ground_state": ["The learned potential PET-MAD, first guess at the structure, which DFT may not use (12 atoms): 17 s on 4 vCPUs (Intel Xeon).", "Our DFT code, r²SCAN single point, 4 runs (12 atoms): from 8 s (80 k-points, light settings) to 15 s (80 k-points, spin-polarised, light settings) on 4 vCPUs (AMD EPYC), summing to 47 s.", "Our DFT code, r²SCAN single point, 8 runs: from 6 s (12 atoms, 100 k-points, spin-polarised, light settings) to 33 s (24 atoms, 70 k-points, spin-polarised, light settings) on 16 vCPUs, summing to 2.5 min.", "Our DFT code, r²SCAN relaxation (12 atoms, 100 k-points, spin-polarised, 5 steps): 2.3 min on 16 vCPUs (Intel Xeon).", "Our DFT code, r²SCAN single point with band energies (12 atoms, 270 k-points, bands at 123 k-points, spin-polarised): 61 s on 16 vCPUs (Intel Xeon).", "Our DFT code, r²SCAN single point with density of states, 2 runs (12 atoms, 72 k-points, 576-point k-mesh for the density of states, spin-polarised): 20 to 22 s each on 16 vCPUs (AMD EPYC).", "Our DFT code, r²SCAN+SOC single point with density of states (12 atoms, 72 k-points, 576-point k-mesh for the density of states): 65 s on 16 vCPUs (AMD EPYC).", "Together these used 2.1 vCPU-hours."]}}